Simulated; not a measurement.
{"formula": "KSnPS4", "space_group": "P2_1/c", "property": "point defect", "of": {"defect": "Dy on Sn's site"}, "method": {"name": "r²SCAN supercell at one k-point, searched from several starting structures in PBEsol, corrected for its size, and set against HSE06's band edges, with the 4f electrons of Dy held in the core, as many as Dy³⁺ has", "program": "VASP 6.6.1, with our DFT code for the band edges and the permittivity, and pydefect 0.10.1 for the correction", "known_error": "This sort of defect wasn't checked systematically, but donors' levels deeper than 0.1 eV were 0.4 eV from measured ones on average, and anion vacancies' 0.6 eV; any level at which the 4f shell of Dy gains or loses an electron is missing, and so is any charge that needs one; formation energies were 0.5 eV off for Schottky and Frenkel pairs, nearly all in halides, and a like calculation of neutral oxygen vacancies was 0.8 eV off."}, "notes": ["Charges from +1 to −1 were calculated, in a supercell of 56 atoms whose images lie 11.1 Å apart. There, at one mean-value k-point, away from Γ, VASP relaxed eleven defect structures with PBEsol, and then, with r²SCAN, the best at each charge that the defect held. A relaxation stops, often at its first step in the second functional, once it is predicted to gain under 4 meV more in the first or 8 meV in the second, and that gain is counted. One that runs out of steps may have up to 50 meV left. The size correction (after Kumagai and Oba) uses a static permittivity of 7 to 31 by axis.", "The band edges are HSE06's, by our DFT code, 2.6 eV apart. Aligned by the mean electrostatic potential, HSE06's valence-band top lies 0.25 eV below r²SCAN's, and its conduction-band bottom 0.19 eV above r²SCAN's, whose gap is 2.12 eV with the supercell's settings. These values leave out spin–orbit coupling, which narrows the ground state's gap by 0.02 eV. Unless it is said below, a deep level stays put while those edges move, so its depth changes by that edge's shift.", "Only the nearest neighbours are listed, so longer bonds may be left out.", "The remaining notes are on the crystal's structure and ground state.", "The gap in r²SCAN is typically 20 to 30% too narrow, by our tests."], "caution": "Some of these results are doubtful; see the notes after them.", "values": {"stable_charges": null, "transition_levels": null, "formation_energy_with_fermi_level_at_valence_band_top_eV": null, "formation_energy_with_fermi_level_in_mid_gap_eV": null}, "structure": {"cell": {"a": 6.928, "b": 12.227, "c": 11.417, "beta": 128.96}, "sites": [["K", "4e", 0.1074, 0.1049, 0.3716], ["Sn", "4e", 0.299, 0.6285, 0.6148], ["P", "4e", 0.3437, 0.1621, 0.1336], ["S", "4e", 0.1293, 0.2354, 0.6458], ["S", "4e", 0.127, 0.0833, 0.9276], ["S", "4e", 0.3886, 0.75, 0.8494], ["S", "4e", 0.4911, 0.5466, 0.1963]], "relaxed_in": "r²SCAN", "starting_structure": "a measured one from the Crystallography Open Database"}, "ground_state": {"method": "r²SCAN", "program": "our DFT code", "energy_above_hull_meV_per_atom": 0, "magnetic_order": "none"}, "notes_on_the_results": {"notes": ["The defect's levels aren't settled, since at a charge of −1 the whole cell rearranged. Started from the same rearrangement, the perfect supercell gains nothing that matters in PBEsol, so the rearrangement is the defect's own, and reaches too far for this cell.", "The study goes on without counting those runs of the defect, so none of the numbers below is settled. That leaves no calculated state at a charge of −1, though one there may be stable. It may lie far lower, so any formation energy below may be far too high, and any charge beyond those that were calculated is a guess. As the Fermi level rises through the gap, the defect's charge goes from +1 to 0. (+1/0) lies 1.88 eV above the valence-band top and 0.68 eV below the conduction-band bottom: its electron traps itself on and around one P (one with 4 S neighbours). That comes from the closed shell's own orbital, counted from the band edge, which avoids the self-interaction that spreads such a carrier. This level moves with that edge, so HSE06's shift is no part of its depth. In our tests an electron that spreads this far over its neighbours came out up to 1 eV deeper than in HSE06, where that charge often wasn't stable.", "At a charge of +1, it has 7 S at 2.77 to 2.91 Å and 1 P at 3.36 Å, where Sn had 5 S at 2.72 to 3.08 Å and 1 P at 3.46 Å. At a charge of 0 the defect has the trapped electron. 28% of its orbital is on one P, with 47% in all on four S nearby. The P's 4 bonds to S, of 2.03 to 2.06 Å, change by between −0.01 and +0.58 Å. The P moves 0.19 Å relative to those neighbours.", "Formation energy, not settled: 0.63 eV with the Fermi level in mid-gap (−0.65 eV at the valence-band top and 1.23 eV at the conduction-band bottom), under the conditions of growth that favour the defect most, with chemical potentials, counted from the elements at 0 K, of −5.48 eV for Dy and −0.47 eV for Sn, in equilibrium with solid SnS from the Materials Project and solid K₂DyP₂S₇ (structure by analogy). Where the energy is below zero, the defect would form until it had moved the Fermi level.", "At a charge of 0 the defect can capture a hole from the valence-band top, which frees 1.88 eV. Its luminescence isn't settled, since its levels aren't, so these numbers are only for information. The atoms then move, by 7.3 amu^½ Å in mass-weighted distance, and give 1.35 eV to phonons, so the emission peaks at 0.53 eV. Of that relaxation, 0.24 eV is the correction for the cell's size, mostly for the ions' polarisation beyond it. The motion and its forces are only those within the cell. By the forces that set off that motion, the phonons' mean energy is 19 meV, and so the Huang–Rhys factor is 71. That makes the band 0.38 eV wide at half its height in the cold, and 0.64 eV at 300 K. The two states' parabolas cross 0.05 eV up, which is the classical barrier to capture without light. Any error in HSE06's gap passes into these energies.", "At a charge of −1 at least one starting structure didn't settle, or rearranged the whole cell, and is left out. The 4f electrons of Dy are held in the core, so any band edge, level or trapping that they would bring is left out.", "These further numbers aren't settled. A state at a charge of −1 isn't counted, since the whole cell rearranged. If it is counted, then by r²SCAN's own states, at +1, 0 and −1, without the trapped one, (+1/−1) lies 0.98 eV below the conduction-band bottom.", "The remaining notes are on the crystal's structure and ground state.", "Its volume ends 8% larger than in the measured structure from which it began, which is beyond the usual error."]}, "run_times": {"this_property": ["Our DFT code, r²SCAN single point (28 atoms, 12 k-points): 18 s on 4 vCPUs (Intel Xeon 6975P-C).", "Our DFT code, HSE06 single point with band energies (28 atoms, 12 k-points, bands at 1 k-point): 3.4 min on 32 vCPUs (Intel Xeon).", "Our DFT code, r²SCAN single point with band energies (28 atoms, 45 k-points, bands at 4 k-points): 25 s on 4 vCPUs (AMD EPYC 9R45).", "Our DFT code, r²SCAN DFPT Γ-point phonons, permittivity and Born charges with their ground state (28 atoms, 24 k-points, further k-points of its own for the field's response): 8 s on one H100 GPU.", "Our DFT code, r²SCAN DFPT Γ-point phonons with their ground state (28 atoms, 84 k-points): 4.1 min on 16 vCPUs (AMD EPYC).", "pydefect, finite-size charge corrections, 16 runs: 2 to 3 s each on 4 vCPUs (AMD EPYC), summing to 41 s.", "Its runs, timed or not, include those on the perfect crystal, and any on an element, but not those behind its hull of competing phases."]}}